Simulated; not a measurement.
{"formula": "YFeCoSi2", "space_group": "I-4m2", "property": "optical response and colour of a metal", "method": {"name": "r²SCAN", "program": "dft", "known_error": "In our tests on 21 metals, its reflectance near 633 nm missed the measured one by 4 percentage points in the median, but by 19 to 28 in copper, TiN and AuAl₂, and in an earlier test by 38 in VN."}, "notes": ["The spectrum is that of independent particles, without local fields or spin–orbit coupling. The free electrons' damping isn't calculated, but taken as 0.1 eV. The transitions between bands are smeared by 0.1 eV, and their lifetimes, which would smooth peaks and dips, are left out.", "A reflectance is a flat surface's at normal incidence, and the colour is that of its mirror reflection in daylight. They and ε are means over polarisations. The film is free-standing and has that mean ε, and the sunlight is AM1.5G. The sphere is far smaller than the wavelength, and a value for a range is a mean over photon energy. The dip is the lowest clear local minimum from 390 to 750 nm, and its place is only rough.", "These are the figures of the magnetic order that is given, and can change much with that order. The plasma energy and colour can be far off if the moments are false.", "The lowest plasmon is taken as the first energy at which ε₁ rises through zero with an ε₂ under 2, or under 5 if that zero is sharp. The strongest peak of energy loss can lie far higher. Over 8 eV ε₁ often grazes zero, so the plasmon can be many eV wide, and another zero could have counted. Its energy hasn't been tested against measurement.", "The remaining notes are on the crystal's structure and ground state.", "r²SCAN puts the magnetic metals Cr, Fe and Co too low in energy beside many of their compounds, so one that has been made can seem unstable, most of all where that element is among its competing phases."], "caution": "The crystal's structure or ground state is in some doubt; see the notes after the results.", "structure": {"cell": {"a": 3.921, "c": 9.548}, "sites": [["Y", "2a", 0, 0, 0], ["Fe", "2c", 0, 0.5, 0.25], ["Co", "2d", 0, 0.5, 0.75], ["Si", "4e", 0, 0, 0.3669]], "relaxed_in": "r²SCAN", "starting_structure": "a calculated one from the Open Quantum Materials Database"}, "values": {"unscreened_plasma_energy_of_free_electrons_eV": 4.12, "least_unscreened_plasma_energy_over_polarisations_eV": 3.7, "polarisation_of_plasmon_and_onset": "along c", "lowest_plasmon_eV": 18.07, "interband_onset_eV": null, "reflectance_percent": {"450 nm": 38, "550 nm": 39, "633 nm": 48, "650 nm": 49}, "permittivity_at_633_nm": {"ε1": -0.89, "ε2": 13}, "dip_in_reflectance": {"wavelength_nm": 480, "reflectance_percent": 37}, "interband_ε2": {"0.5 eV": 34, "0.75 eV": 32, "1 eV": 19, "1.25 eV": 19, "1.5 eV": 18, "2 eV": 12, "3 eV": 13, "5 eV": 7.8}, "plasmonic_quality_−ε1/ε2_at_633_nm": 0.07, "colour_CIELAB": {"L*": 69, "a*": 7, "b*": 2, "C*": 7}, "sunlight_absorbed_by_an_opaque_piece_percent": 50, "daylight_through_a_10_nm_film_percent": 40, "width_of_hyperbolic_range_eV": 0.0, "absorption_of_a_small_sphere_in_water_um2_per_um3": {"400 to 700 nm": 17, "700 to 1350 nm": 7.5}, "mean_interband_ε2_from_800_to_2500_nm": 24}, "ground_state": {"method": "r²SCAN", "program": "dft", "energy_above_hull_meV_per_atom": 19, "magnetic_order": "ferrimagnetic"}, "notes_on_the_results": {"notes": ["The free electrons' plasma energy is 4.12 eV (3.7 across c and 4.9 along c). The plasmon is given for light polarised along c, where the crystal conducts best. That polarisation's ε₁ first rises through zero at 1.71 eV, but with an ε₂ of 11 that is too damped to count as a plasmon. The lowest zero that is sharp, or has little loss, is the plasmon at 18.07 eV.", "Up to 8 eV, the mean ε₂ of the transitions between bands has local peaks of 35 at 0.6 eV, 13 at 3.0 eV and 9.7 at 6.2 eV. For light polarised along c, the ε₂ of the transitions between bands is already over 1 at 0.3 eV, the lowest energy that is looked at, so no onset is given. A clear window, in which it stays under 1 just above the plasmon, is looked for only where the plasmon lies under 5 eV.", "At 633 nm, by axis, ε is −1.9 + 15i across c and 1.1 + 9.6i along c. Depending on the polarisation, it reflects 52% across c and 39% along c, a contrast of 12 points by the unrounded values.", "The absorption of a small sphere of it in water has no strong, clear peak between 0.5 and 5 eV, but rises to 46 μm² per μm³ by 5 eV. The sphere's plasmon needs ε₁ near −3.5 and a small ε₂.", "From 0.97 eV to 1.70 eV, ε₁ is negative for one polarisation and positive for another, and that is the widest of several such stretches. But to count as hyperbolic it has to be larger in size than ε₂ in both, and no such range is 0.05 eV wide. Within that stretch it comes nearest at 1.24 eV, where ε is 4.8 + 23i across c and −7.5 + 12i along c.", "The remaining notes are on the crystal's structure and ground state.", "DFT often gives a metal weak moments that the real one lacks, so this one's may not be real."]}, "run_times": {"this_property": ["r²SCAN single point with independent-particle optics (5 atoms, 1,125 k-points, 66 bands, k·p interpolation between the k-points, spin-polarised): 85 s on 4 vCPUs (AMD EPYC)."]}}